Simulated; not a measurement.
{"formula": "LaBi3Cr4O12", "space_group": "Pm", "property": "altermagnetism and spin splitting", "method": {"name": "r²SCAN+U (U = 1 eV on Cr)", "program": "dft", "known_error": "Its classing of a given order agreed with a second analysis for all 137 antiferromagnets in our tests, and r²SCAN overstated the largest splitting by 40% in the one metal that we set against photoemission (Yang et al., arXiv:2405.12575)."}, "notes": ["The remaining notes are on the crystal's structure and ground state.", "In our tests on oxides, the gap in r²SCAN with a U missed measured ones by 0.5 eV on average, and was about as often too wide as too narrow.", "With spin–orbit coupling a gap in r²SCAN+U is usually too narrow, so it needn't be nearer the real one than the gap without.", "r²SCAN+U can choose the wrong magnetic order, or give one to a crystal that really has none."], "structure": {"cell": {"a": 5.436, "b": 7.759, "c": 5.552, "beta": 90.21}, "sites": [["La", "1a", -0.0012, 0, -0.0051], ["Bi", "1a", 0.4836, 0, 0.5036], ["Bi", "1b", 0.496, 0.5, 0.4106], ["Bi", "1b", 0.9814, 0.5, 0.9097], ["Cr", "2c", 0.4892, 0.251, 0.9578], ["Cr", "2c", 0.991, 0.2511, 0.4571], ["O", "1a", 0.5596, 0, 0.9348], ["O", "1a", 0.9052, 0, 0.4442], ["O", "1b", 0.0765, 0.5, 0.4778], ["O", "1b", 0.4045, 0.5, 0.9861], ["O", "2c", 0.1971, 0.2137, 0.7487], ["O", "2c", 0.2852, 0.2069, 0.2511], ["O", "2c", 0.6967, 0.2925, 0.6659], ["O", "2c", 0.7868, 0.2913, 0.1631]], "relaxed_in": "r²SCAN+U (U = 1 eV on Cr)", "starting_structure": "a guess, made by putting other elements into another crystal's structure, and relaxing or resizing it with learned potentials"}, "values": {"is_altermagnet": true, "largest_spin_moment_within_a_sphere_μB": 2.4, "wave_type": "d", "mean_splitting_in_the_top_1_eV_of_filled_states_eV": 0.033, "mean_splitting_in_the_bottom_1_eV_of_empty_states_eV": 0.021, "largest_splitting_in_those_filled_states_eV": 0.23, "is_clearly_below_other_sorts_of_order": true, "best_other_order_less_best_altermagnet_meV_per_magnetic_atom": 2.6}, "ground_state": {"method": "r²SCAN+U", "program": "dft", "energy_above_hull_meV_per_atom": 18, "magnetic_order": "antiferromagnetic"}, "notes_on_the_results": {"notes": ["In the calculated order, spins are opposed in all of the Cr2–Cr2 pairs at 3.86 Å and in all of the Cr1–Cr1 pairs at 3.86 Å. An element's sites are numbered as they come in the structure. The real crystal's pattern can be another.", "It is an altermagnet, of d-wave type. No translation or inversion takes one spin's atoms to the other's, but a mirror does. So the two spins' bands are split, with a sign that changes across two surfaces through Γ. Of the orders that were searched, the best that isn't an altermagnet lies 2.6 meV per Cr higher. That compares the best order of each sort on the structure and k-points of the search's rougher runs, and so leaves out what each gains by relaxing. An order that alternates from cell to cell is no altermagnet. For each of the 7 distinct ways to double the cell, the one that is most like this order was also run, with no atom moved from this order's own relaxed structure. The lowest of those, which alternates across the (010) planes, lies 7.1 meV per Cr higher. The energy that is given for the best other order counts the lowest of the doubled cells too.", "The splittings leave out spin–orbit coupling, and are between each band and the same band of the other spin at its k-point. A mean splitting is over a mesh of 1,009 k-points that is skewed to keep off the planes where symmetry allows no splitting. The largest splitting found in the top 1 eV of the filled states is 0.23 eV, between −1.20 and −0.97 eV from the valence top, at a point near k = (0.04, 0.14, −0.3). Bands are paired in order of energy, which understates a splitting where they cross. Here k is in the reciprocal axes of the conventional cell."]}, "run_times": {"this_property": ["r²SCAN+U single point with band energies, 2 runs (20 atoms, 168 k-points, bands at 252 k-points, spin-polarised): 81 to 85 s each on 16 vCPUs (AMD EPYC).", "r²SCAN+U single point, 8 runs (spin-polarised): from 27 s (20 atoms, 96 k-points) to 46 s (40 atoms, 48 k-points) on 16 vCPUs (AMD EPYC), summing to 4.7 min.", "Together these used 2.0 vCPU-hours."]}}